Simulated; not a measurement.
{"formula": "Sb2S3", "space_group": "C2/m", "property": "point defect", "of": {"defect": "interstitial H"}, "method": {"name": "r²SCAN+rVV10 supercell at one k-point, searched from several starting structures in PBEsol, corrected for its size, and set against HSE06's band edges", "program": "VASP 6.6.1, with our DFT code for the band edges and the permittivity, and pydefect 0.10.1 for the correction", "known_error": "Hydrogen's levels were 0.07 eV from measured ones on average in eight semiconductors; formation energies were 0.5 eV off for Schottky and Frenkel pairs, nearly all in halides, and a like calculation of neutral oxygen vacancies was 0.8 eV off."}, "notes": ["Charges from +1 to −1 were calculated, in a supercell of 50 atoms whose images lie 11.2 Å apart. There, at one mean-value k-point, away from Γ, VASP relaxed twelve defect structures with PBEsol, and then, with r²SCAN+rVV10, the best at each charge that the defect held. A relaxation stops, often at its first step in the second functional, once it is predicted to gain under 4 meV more in the first or 8 meV in the second, and that gain is counted. One that runs out of steps may have up to 50 meV left. The size correction (after Kumagai and Oba) uses a static permittivity of 9 to 70 by axis.", "Only its likeliest places were calculated, so a lower one may have been missed. Only the nearest neighbours are listed, so longer bonds may be left out.", "The remaining notes are on the crystal's structure and ground state.", "The gap in r²SCAN+rVV10 is typically 20 to 30% too narrow, by our tests."], "caution": "The crystal's structure or ground state is in some doubt; see the notes after the results.", "values": {"host_band_gap_eV": 1.61, "stable_charges": [1, -1], "transition_levels": [{"charges": "+1/-1", "above_valence_band_eV": 1.21, "below_conduction_band_eV": 0.4}], "formation_energy_with_fermi_level_at_valence_band_top_eV": {"+1": -0.01, "-1": 2.4}, "formation_energy_with_fermi_level_in_mid_gap_eV": 0.79, "growth_for_these_energies": {"favours_the_defect": "most", "chemical_potentials_from_elements_at_0_K_eV": {"H": -0.71}, "in_equilibrium_with": ["H₂ gas at 1000 K and 1 bar"]}}, "structure": {"cell": {"a": 13.762, "b": 3.805, "c": 11.176, "beta": 80.95}, "sites": [["Sb", "4i", 0.1284, 0, 0.4894], ["Sb", "4i", 0.2847, 0, 0.8319], ["S", "4i", 0.1342, 0, 1.0729], ["S", "4i", 0.2925, 0, 0.3682], ["S", "4i", 0.4263, 0, 0.6556]], "relaxed_in": "r²SCAN+rVV10", "starting_structure": "a guess, made by putting other elements into a known structure and scaling its cell"}, "ground_state": {"method": "r²SCAN+rVV10", "program": "our DFT code", "energy_above_hull_meV_per_atom": 50, "magnetic_order": "none"}, "notes_on_the_results": {"notes": ["Aligned by the mean electrostatic potential, HSE06's valence-band top lies 0.23 eV below r²SCAN+rVV10's, and its conduction-band bottom 0.16 eV above r²SCAN+rVV10's, whose gap is 1.21 eV with the supercell's settings. These values leave out spin–orbit coupling, which narrows the ground state's gap by 0.04 eV. Unless it is said below, a deep level stays put while those edges move, so its depth changes by that edge's shift.", "The level (+1/−1) takes more than one electron at once (negative U), and there the charge 0 lies 0.40 eV higher by a hydrogen-like estimate.", "At a charge of +1, it has 1 S at 1.35 Å. At a charge of −1, it has 1 Sb at 1.76 Å, and one Sb atom has moved 0.9 Å towards it.", "H₂ is taken as no richer than at 1000 K and 1 bar, and all else is at 0 K. Steam and hydrogen's other gaseous compounds are counted only as solids at 0 K, so in a crystal that hydrogen reduces easily the true formation energy is higher. With the Fermi level less than 0.01 eV above the valence-band top its energy is below zero, so it would form until it had pushed the Fermi level back.", "The remaining notes are on the crystal's structure and ground state.", "The crystal's relaxation moved far from the starting structure.", "Started from a learned potential's guess instead, DFT relaxes the crystal into another form, with space group C2/m and 26.08 Å³ per atom, which is 12 meV per atom lower.", "The crystal lies 50 meV per atom above another structure of this formula, one from the Materials Project in space group Pnma."]}, "run_times": {"this_property": ["Our DFT code, r²SCAN single point, 2 runs (10 atoms): 7 s (36 k-points) and 14 s (144 k-points) on 4 vCPUs (AMD EPYC).", "Our DFT code, r²SCAN single point with band energies (10 atoms, 36 k-points, bands at 98 k-points): 6 s on 16 vCPUs (AMD EPYC).", "Our DFT code, r²SCAN single point with band energies, 2 runs (10 atoms, 36 k-points): 9 s (bands at 15 k-points) and 12 s (bands at 31 k-points) on 4 vCPUs (AMD EPYC).", "Our DFT code, HSE06 single point with band energies (10 atoms, 60 k-points, bands at 3 k-points): 2.5 min on 16 vCPUs (AMD EPYC).", "Our DFT code, r²SCAN single point with band energies (10 atoms, 96 k-points, bands at 4 k-points): 12 s on 4 vCPUs (Intel Xeon).", "Our DFT code, r²SCAN DFPT Γ-point phonons, permittivity and Born charges with their ground state (10 atoms, 96 k-points, further k-points of its own for the field's response): 47 s on 16 vCPUs (AMD EPYC).", "Our DFT code, r²SCAN DFPT Γ-point phonons with their ground state (10 atoms, 405 k-points): 82 s on 16 vCPUs (AMD EPYC).", "pydefect, finite-size charge corrections, 12 runs: 2 to 3 s each on 4 vCPUs (AMD EPYC), summing to 25 s.", "Its runs, timed or not, include those on the perfect crystal, and any on an element, but not those behind its hull of competing phases."]}}